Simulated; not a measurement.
{"formula": "CaPt4Sn", "space_group": "F-43m", "property": "plasma frequency and Fermi velocity", "method": {"name": "r²SCAN", "program": "The DFT code and BoltzTraP2 26.3.1", "known_error": "In our tests on 28 metals, its plasma frequencies missed the measured ones by 13% in the median and were mostly too high, most of all in the magnets Fe and FeSn, at 1.7 and 2.6 times the measured."}, "notes": ["BoltzTraP2 interpolated the bands from 72 irreducible k-points. The sums over the Fermi surface are at 300 K, without spin–orbit coupling. The plasma frequency is Drude's, unscreened. All electrons are taken to have one mean free path λ, which isn't calculated. Correlations that make electrons heavier are left out."], "structure": {"cell": {"a": 7.609}, "sites": [["Ca", "4a", 0, 0, 0], ["Pt", "16e", 0.6248, 0.6248, 0.6248], ["Sn", "4c", 0.25, 0.25, 0.25]], "relaxed_in": "r²SCAN", "starting_structure": "a calculated one from the Alexandria database"}, "values": {"plasma_frequency_eV": 3.57, "rms_fermi_velocity_1e5_m_per_s": 3.86, "resistivity_times_mean_free_path_1e-16_ohm_m2": 15.5}, "ground_state": {"method": "r²SCAN", "program": "dft", "energy_above_hull_meV_per_atom": 114, "magnetic_order": "none"}, "notes_on_the_results": {"notes": ["On their own k-mesh, these sums have 0.60 states per eV and atom at the Fermi level."]}, "run_times": {"this_property": ["r²SCAN single point with band energies, 3 runs (6 atoms, 432 k-points): from 9 s (bands at 35 k-points) to 32 s (bands at 320 k-points) on 4 vCPUs (AMD EPYC), summing to 52 s.", "BoltzTraP2, band interpolation and Boltzmann transport, 2 runs (6 atoms, 3 bands): 4 s (35 irreducible k-points) and 4 s (72 irreducible k-points) on 4 vCPUs (AMD EPYC).", "Together these used 4.0 vCPU-minutes."]}}